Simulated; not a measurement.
{"formula": "Mn7Sb(PO4)12", "space_group": "P1", "property": "magnetic ground state among collinear orders", "method": {"name": "r²SCAN+U (U = 1.7 eV on Mn)", "program": "dft", "known_error": "On oxides and halides with a U in our tests, it told rightly whether a magnet has a net moment or is an antiferromagnet in 158 of 184, missed measured ordered moments by 0.3 μB on average, and gave an order to 10 of 11 that really have none. Its competing phases and elements may have used any of our builds. Put on one zero, their energies agreed within 0.13 meV per atom in nine of ten, but about one magnetic run in fifty ended in another state."}, "notes": ["The moments are spins alone, and a site's is that within a sphere whose radius is about 0.4 of its atom's shortest bond.", "A label such as Mn1 counts that element's sites, in the structure's order.", "The polarisation is averaged over about 0.1 eV, and is negative since it favours the spin of the negative moments."], "caution": "Some of these results are doubtful; see the notes after them.", "structure": {"cell": {"a": 8.388, "b": 8.153, "c": 11.461, "alpha": 90.92, "beta": 90.1, "gamma": 89.85}, "sites": [["Mn", "1a", 0, 0, 0], ["Mn", "1a", -0.0054, 0.5052, 0.2661], ["Mn", "1a", 0.06, -0.0028, 0.4973], ["Mn", "1a", 0.0587, 0.503, 0.7659], ["Mn", "1a", 0.497, 0.4988, -0.0006], ["Mn", "1a", 0.4987, -0.0004, 0.2656], ["Mn", "1a", 0.556, 0.0042, 0.7706], ["Sb", "1a", 0.5577, 0.5003, 0.5034], ["P", "1a", 0.1427, 0.1443, 0.2372], ["P", "1a", 0.1437, 0.6445, 0.0315], ["P", "1a", 0.2747, 0.7192, 0.3868], ["P", "1a", 0.2773, 0.2177, 0.8935], ["P", "1a", 0.4078, 0.1369, 0.5328], ["P", "1a", 0.4079, 0.645, 0.7465], ["P", "1a", 0.6438, 0.8611, 0.0271], ["P", "1a", 0.6482, 0.3539, 0.2305], ["P", "1a", 0.7783, 0.2878, 0.8735], ["P", "1a", 0.7789, 0.7885, 0.3732], ["P", "1a", 0.9131, 0.858, 0.7343], ["P", "1a", 0.9196, 0.3608, 0.5279], ["O", "1a", 0.042, 0.529, 0.1052], ["O", "1a", 0.0273, 0.1228, 0.1353], ["O", "1a", 0.0091, 0.9747, 0.6578], ["O", "1a", 0.0375, 0.3844, 0.6272], ["O", "1a", 0.0896, 0.0345, 0.3374], ["O", "1a", 0.1053, 0.6163, 0.9037], ["O", "1a", 0.1452, 0.3264, 0.2735], ["O", "1a", 0.1052, 0.8231, 0.068], ["O", "1a", 0.2072, 0.8219, 0.4893], ["O", "1a", 0.156, 0.3177, 0.8259], ["O", "1a", 0.1503, 0.6618, 0.2984], ["O", "1a", 0.1989, 0.0661, 0.9446], ["O", "1a", 0.2264, 0.1305, 0.5473], ["O", "1a", 0.2443, 0.5946, 0.6999], ["O", "1a", 0.3238, 0.6264, 0.0535], ["O", "1a", 0.31, 0.088, 0.2003], ["O", "1a", 0.3505, 0.5647, 0.4407], ["O", "1a", 0.3992, 0.1604, 0.8015], ["O", "1a", 0.3545, 0.3158, 0.9951], ["O", "1a", 0.4014, 0.8113, 0.3199], ["O", "1a", 0.4502, 0.3145, 0.5709], ["O", "1a", 0.4113, 0.825, 0.7861], ["O", "1a", 0.4557, 0.526, 0.8424], ["O", "1a", 0.4545, 0.1096, 0.4061], ["O", "1a", 0.527, 0.8813, 0.1279], ["O", "1a", 0.5503, 0.4757, 0.1592], ["O", "1a", 0.5004, 0.0179, 0.61], ["O", "1a", 0.5294, 0.6255, 0.6467], ["O", "1a", 0.6105, 0.384, 0.3598], ["O", "1a", 0.5964, 0.9793, 0.9295], ["O", "1a", 0.6411, 0.6809, -0.0131], ["O", "1a", 0.6013, 0.1784, 0.1962], ["O", "1a", 0.6997, 0.1876, 0.7728], ["O", "1a", 0.6548, 0.6978, 0.4465], ["O", "1a", 0.6579, 0.3459, 0.9655], ["O", "1a", 0.6994, 0.9383, 0.3197], ["O", "1a", 0.7316, 0.8774, 0.7192], ["O", "1a", 0.753, 0.4125, 0.5722], ["O", "1a", 0.8124, 0.9115, 0.0663], ["O", "1a", 0.8286, 0.3667, 0.2134], ["O", "1a", 0.8588, 0.4367, 0.8211], ["O", "1a", 0.9035, 0.8445, 0.4615], ["O", "1a", 0.8986, 0.1821, 0.9378], ["O", "1a", 0.8433, 0.6786, 0.2733], ["O", "1a", 0.95, 0.68, 0.699], ["O", "1a", 0.9148, 0.1781, 0.4919], ["O", "1a", 0.9621, 0.4698, 0.4254], ["O", "1a", 0.9565, 0.8879, 0.8616]], "relaxed_in": "r²SCAN+U (U = 1.7 eV on Mn)", "starting_structure": "a calculated one from the Materials Project"}, "values": {"magnetic_order": "ferrimagnetic", "kind_of_order_is_decided_in_this_method": false, "net_moment_μB_per_formula_unit": 0.0, "site_moments_μB": {"Mn1": 2.46, "Mn2": -2.6, "Mn3": 2.52, "Mn4": -2.52, "Mn5": -2.59, "Mn6": 2.49, "Mn7": -2.62, "O1": 0.07, "O3": 0.06, "O5": 0.12, "O7": 0.09, "O8": 0.12, "O9": 0.04, "O10": 0.05, "O12": 0.04, "O13": 0.05, "O14": 0.06, "O15": 0.08, "O16": 0.14, "O18": 0.07, "O19": 0.08, "O20": 0.06, "O22": 0.03, "O24": 0.06, "O25": 0.03, "O26": 0.05, "O27": 0.04, "O30": 0.08, "O31": 0.05, "O32": 0.1, "O33": 0.13, "O35": 0.07, "O36": 0.04, "O37": 0.11, "O39": 0.13, "O40": 0.05, "O43": 0.13, "O44": 0.03, "O45": 0.08, "O46": 0.1, "O47": 0.04, "O48": 0.07}, "spin_polarisation_at_fermi_level_percent": -98, "whole_band_gap_of_the_insulating_spin_eV": 2.34, "list_of_orders": [{"order": "parallel spins", "energy_meV_per_magnetic_atom": 0}, {"order": "spins opposed in all of the Mn3–Mn6 pairs at 4.52 Å, all of the Mn1–Mn7 pairs at 4.53 Å, none of the Mn4–Mn5 pairs at 4.55 Å and none of the Mn2–Mn3 pairs at 4.78 Å", "energy_meV_per_magnetic_atom": 0.6}, {"order": "spins opposed in all of the Mn3–Mn6 pairs at 4.52 Å, all of the Mn1–Mn7 pairs at 4.53 Å, none of the Mn4–Mn5 pairs at 4.55 Å and all of the Mn2–Mn3 pairs at 4.78 Å", "energy_meV_per_magnetic_atom": 0.7}, {"order": "the ground state's order (spins opposed in none of the Mn3–Mn6 pairs at 4.52 Å, all of the Mn1–Mn7 pairs at 4.53 Å, none of the Mn4–Mn5 pairs at 4.55 Å and all of the Mn2–Mn3 pairs at 4.78 Å)", "energy_meV_per_magnetic_atom": 1.1}]}, "ground_state": {"method": "r²SCAN+U", "program": "dft", "energy_above_hull_meV_per_atom": 66}, "notes_on_the_results": {"notes": ["By their coarse meshes of k-points, the list's energies can be several meV off.", "The crystal's relaxation moved far from the starting structure.", "The magnetic order is undecided, since the lowest states are too close to rank with confidence. One of them has a net moment of 6.0 μB per formula unit, and the values are for another. Spins are opposed in all of the Mn1–Mn7 pairs at 4.55 Å and in none of the Mn5–Mn7 pairs at 4.80 Å.", "This is the lowest state found from 55 collinear starts. The list's distances and energies, per Mn, are from rougher runs with fewer k-points, on the structure relaxed from parallel spins. With the two compared states relaxed and with the full k-points, this state lies 2.7 meV per Mn below parallel spins. The list leaves out further states, from +1.0 up.", "The electrons with a U may settle in several states, and this is the lowest that a search found in this cell.", "The ground state's Fermi level lies about 0.2 eV below a gap of about 1.8 eV, with 3 holes between them for every 68 atoms. A functional without exact exchange, or a high symmetry, can spread out a carrier that the real crystal traps. It is a half-metal, with its gap in the spin of the positive moments.", "A further run with spin–orbit coupling didn't finish.", "The crystal comes out as a metal with its U, which suits insulators: a U favours moments, and an order of charges or orbitals that would open a gap can be missed."]}}